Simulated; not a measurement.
{"formula": "Ga2S3", "space_group": "I4_1md", "property": "large polarons", "method": {"name": "r²SCAN+rVV10, by Fröhlich's model and Feynman's solution of it, from the band masses, the Born charges and the vibrations at Γ, with the response to a field in r²SCAN", "program": "dft", "known_error": "In our tests on six simple semiconductors and halides, the electrons' coupling lay within 20% of the value that follows from measurements in five (listed by Devreese, arXiv:cond-mat/0004497) and was half of it in CuCl (whose measured phonon we took from memory), and holes, edges of d or f bands and compounds of Pb, Bi or Po weren't tested."}, "notes": ["Masses are in electron masses, at the polar phonons' energy from each band edge, and α is the Fröhlich coupling. The model leaves out short-range forces, which can trap a carrier whatever its α.", "Here k is in the reciprocal vectors of the cell that is given.", "The remaining notes are on the crystal's structure and ground state.", "The gap in r²SCAN+rVV10 is typically 20 to 30% too narrow, by our tests."], "caution": "Some of these results are doubtful; see the notes after them.", "values": {"electron_frohlich_coupling": null, "electron_polaron_binding_meV": null, "electron_polaron_mass_m_e": null, "hole_frohlich_coupling": 1.54, "hole_polaron_binding_meV": 58, "hole_polaron_mass_m_e": 1.5, "mean_longitudinal_polar_phonon_meV": 37}, "structure": {"cell": {"a": 6.737, "c": 10.522}, "sites": [["Ga", "8b", 0, 0.2333, 0], ["S", "4a", 0, 0, 0.6258], ["S", "8b", 0, 0.2493, 0.2165]], "relaxed_in": "r²SCAN+rVV10", "starting_structure": "a calculated one from the Alexandria database"}, "ground_state": {"method": "r²SCAN+rVV10", "program": "dft", "energy_above_hull_meV_per_atom": 31, "magnetic_order": "none"}, "notes_on_the_results": {"notes": ["ε∞ is 4.69 and ε₀ is 7.26, and 1/ε∞ − 1/ε₀, as a mean over directions, is 0.0753. The longitudinal polar modes that screen most lie between 11 and 51 meV. One mean stands for them only roughly.", "Electrons, at Γ: the conductivity mass is 0.32, and α uses ⟨√m⟩² = 0.32. Summed over the polar modes, α is 0.84, and with a mean phonon of 37 meV the length √(ħ/2mω) is 18.0 Å. The polaron is bound by 31.3 meV, and its mass is 0.37. None of these numbers for the electrons counts as a value, since in r²SCAN+rVV10 another valley at the zone-boundary point k = (0.5, 0, 0.5), or a flat stretch of the band, lies within 0.05 eV of their edge, and the model leaves that out.", "Holes, at Γ: the conductivity mass is 1.1, and α uses ⟨√m⟩² = 1.1, over 2 bands. Summed over the polar modes, α is 1.54, and with a mean phonon of 37 meV the length √(ħ/2mω) is 9.7 Å. The polaron is bound by 58.1 meV, and its mass is 1.5. With the band's anisotropy, the coupling is taken to add to the polaron's mass as α = 1.82 would in a round band. The bands' mixing, which is left out, would make the polaron heavier. By direction and band, the masses run from about 0.25 to 3.2 or more, so one mass stands for them only roughly.", "The remaining notes are on the crystal's structure and ground state.", "The crystal lies 31 meV per atom above another structure of this formula, a measured one (COD 8101056) in space group Cc."]}, "run_times": {"this_property": ["r²SCAN+rVV10 finite-difference Γ-point phonons with their ground state (10 atoms, 75 k-points): 42 s on 16 vCPUs (AMD EPYC).", "r²SCAN DFPT permittivity and Born charges with their ground state (10 atoms, 75 k-points, further k-points of its own for the field's response): 14 s on 16 vCPUs (AMD EPYC).", "r²SCAN+rVV10 single point with band energies, 4 runs (10 atoms, 75 k-points): from 7 s (bands at 5 k-points) to 16 s (bands at 49 k-points) on 4 vCPUs (AMD EPYC), summing to 38 s.", "Together these used 17 vCPU-minutes."]}}